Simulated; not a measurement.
{"material": "Mo₂N on InGaP₂(001)", "family": "metallic compounds on III–V and II–VI semiconductors", "design": {"semiconductor": "InGaP2", "face": "(001)", "contact": "Mo2N"}, "name": "Mo₂N on InGaP₂(001)", "semiconductor": "InGaP2", "semiconductor_face": "(001)", "contact": "Mo2N", "contact_structure": "relaxed from COD 1541975", "contact_space_group": "I4_1/amd", "spin": "none, so any magnetic order is left out", "terminating_element": null, "segregated_element": null, "method": "Periodic cells of alternating semiconductor and contact, each with two interfaces and its own orientation of the contact, which takes the strain. The learned potential PET-MAD chose each cell's endings and arrangement. Our DFT code then relaxed all but the semiconductor's middle in r²SCAN (PAW, 480 eV). A barrier joins r²SCAN's Fermi level to the bulk's HSE06 band edges through the electrostatic potential in that middle, with spin–orbit coupling in the valence edge. It and the interface energy are means of the cell's two interfaces. The interface energy is against the bulk semiconductor and the strained contact, whose strain energy is the learned potential's, at the chemical potentials given, which are in the middle of any range that is left free, and against the pure element for any added atoms. That with no reservoir has each cell at the potentials that favour it least, of those that the two crystals allow with the difference between the two mixed elements held as given. A relaxation has settled once its forces are under 0.12 eV/Å and the next step promises under 0.03 eV, or once they are under 0.35 eV/Å and two steps have gained under 0.03 eV.", "check_against_measurements": {"summary": "This method failed its comparison with measurements on such contacts. Against 47 published barriers of cleanly laid contacts on III–V crystals, nearly all pure metals and two on an antimony-covered face, it was 0.30 eV off (root mean square), and 0.19 eV too low on average. The difference between two contacts on one crystal was 0.22 eV off, which is worse than the 0.17 eV of predicting none, though the difference between two semiconductors under one metal did beat that. These compounds, the ordered alloys and interface energies are unchecked. So these values are this method's, and aren't known to be a real contact's.", "properties": {}}, "notes": ["every interface is clean and at 0 K; the search lets the outer 3 to 4 Å of each crystal mix, which for a reactive metal can take up most or all of the contact, as that may be only 11 Å thick", "the search is short and can miss the lowest arrangement, and the barriers have no image lowering or band bending", "the k-mesh is shifted to leave out the zone's centre, so states at a band's very edge aren't sampled; a negative barrier means that the Fermi level lies in the band, and its size is rough", "VASP supplied the band edges' small steps from the k-mesh to the true extrema, and the spin–orbit shift", "the two mixed elements' chemical potentials differ as the energies of formation of InP and GaP do, or as nearly as the contact allows", "InGaP₂ is an ordered crystal, which stands for the alloy with equal parts"], "caution": "Some of these results are doubtful; see the notes after them.", "electron_barrier_eV": 0.9, "hole_barrier_eV": 0.84, "hse06_band_gap_eV": 1.73, "interface_energy_J_per_m2": 1.09, "interface_energy_with_no_reservoir_J_per_m2": 1.33, "values_are": "means over the cells", "cells_without_a_result": 0, "barrier_standard_error_eV": 0.13, "barrier_standard_error_is": "from these cells' scatter", "chemical_potentials_against_the_elements_eV": {"In": -0.35, "Ga": -0.64, "P": -0.35, "Mo": -0.24, "N": -0.48}, "cells": [{"contact_face": "(101)", "contact_strains_percent": [4.6, -4.0], "area_angstrom2": 96.1, "formula": "Ga24In24Mo75N40P55", "electron_barrier_eV": 1.08, "hole_barrier_eV": 0.65, "interface_energy_J_per_m2": 0.95, "rough_electron_barriers_at_the_semiconductors_upper_and_lower_faces_from_the_field_in_its_middle_eV": [1.21, 0.95], "k_mesh": [4, 4, 1], "largest_force_eV_per_angstrom": 0.161, "relaxation_settled": true, "thickest_mixed_layer_angstrom": 0.1, "contact_atoms": 115, "contact_atoms_over_3.6_angstrom_from_the_semiconductors": 69, "structure_from_the_learned_potential": {"lattice_angstrom": [[4.002, 8.004, 0.0], [-8.004, 8.004, 0.0], [-0.387, 1.499, 38.993]], "species": ["Mo", "Mo", "Mo", "Mo", "Mo", "Mo", "N", "N", "N", "N", "N", "Mo", "Mo", "Mo", "Mo", "Mo", "Mo", "Mo", "Mo", "N", "N", "Mo", "N", "N", "Mo", "Mo", "Mo", "Mo", "Mo", "P", "P", "P", "P", "P", "P", "In", "In", "In", "In", "In", "In", "P", "P", "P", "P", "P", "P", "Ga", "Ga", "Ga", "Ga", "Ga", "Ga", "P", "P", "P", "P", "P", "P", "In", "In", "In", "In", "In", "In", "P", "P", "P", "P", "P", "P", "Ga", "Ga", "Ga", "Ga", "Ga", "Ga", "P", "P", "P", "P", "P", "P", "In", "In", "In", "In", "In", "In", "P", "P", "P", "P", "P", "P", "Ga", "Ga", "Ga", "Ga", "Ga", "Ga", "P", "P", "P", "P", "P", "P", "In", "In", "In", "In", "In", "In", "P", "P", "P", "P", "P", "P", "Ga", "Ga", "Ga", "Ga", "Ga", "Ga", "P", "P", "P", "P", "P", "P", "P", "N", "Mo", "N", "N", "N", "Mo", "Mo", "Mo", "Mo", "N", "N", "Mo", "Mo", "N", "N", "Mo", "N", "N", "Mo", "N", "Mo", "Mo", "Mo", "Mo", "Mo", "Mo", "Mo", "Mo", "Mo", "Mo", "Mo", "N", "N", "N", "N", "N", "Mo", "Mo", "Mo", "Mo", "Mo", "Mo", "Mo", "Mo", "Mo", "Mo", "N", "N", "N", "N", "N", "Mo", "Mo", "Mo", "Mo", "Mo", "Mo", "Mo", "Mo", "Mo", "Mo", "N", "N", "N", "N", "N", "Mo", "Mo", "Mo", "Mo", "Mo", "Mo", "Mo", "Mo", "Mo", "Mo", "N", "N", "N", "N", "N", "Mo", "Mo", "Mo", "Mo", "Mo"], "cartesian_positions_angstrom": [[1.296, 3.98, -15.478], [-6.703, 7.249, -15.466], [-2.673, 5.676, -15.472], [-2.707, 10.48, -15.447], [1.352, 8.855, -15.376], [0.217, 6.498, -14.57], [2.128, 5.576, -14.496], [-1.808, 7.271, -14.458], [-1.841, 12.076, -14.464], [-1.824, 2.451, -14.437], [-5.852, 8.799, -14.402], [-3.849, 12.904, -14.41], [0.15, 11.332, -14.381], [-3.826, 8.164, -14.338], [0.149, 1.594, -14.323], [-0.931, 4.153, -13.686], [-4.862, 5.693, -13.593], [3.039, 7.195, -13.569], [-4.97, 10.514, -13.561], [-2.907, 14.521, -13.577], [-2.86, 4.974, -13.569], [-0.945, 8.942, -13.525], [1.049, 3.272, -13.549], [-2.886, 9.764, -13.495], [1.78, 9.62, -12.598], [-1.678, 6.384, -12.416], [-2.291, 11.398, -12.397], [-5.995, 8.012, -12.386], [1.309, 5.041, -12.372], [0.689, 7.454, -12.273], [-0.122, 10.765, -11.957], [-3.816, 7.357, -11.928], [-4.422, 12.325, -11.962], [-0.147, 0.803, -11.901], [-0.782, 4.346, -11.249], [-2.067, 13.792, -10.361], [-5.874, 9.552, -10.064], [-1.91, 2.166, -9.836], [1.877, 5.819, -9.811], [-2.08, 10.323, -9.847], [-1.968, 6.249, -9.68], [-3.962, 13.999, -8.474], [-4.146, 5.973, -8.442], [0.146, 2.006, -8.379], [-0.008, 10.036, -8.349], [-4.048, 9.972, -8.305], [0.011, 6.067, -8.142], [-4.016, 4.038, -7.043], [-4.041, 7.941, -7.04], [-4.014, 12.044, -7.063], [0.024, -0.019, -7.093], [0.024, 3.978, -6.979], [0.022, 8.084, -6.935], [-2.016, 12.008, -5.731], [-6.019, 7.99, -5.719], [-5.976, 12.008, -5.704], [2.055, 8.018, -5.714], [-2.013, 3.994, -5.723], [-2.029, 8.007, -5.714], [-2.001, 10.005, -4.164], [-6.003, 6.003, -4.164], [-6.003, 10.005, -4.164], [2.001, 6.003, -4.164], [-2.001, 2.001, -4.164], [-2.001, 6.003, -4.164], [0.0, 10.005, -2.616], [-4.002, 6.003, -2.616], [-4.002, 10.005, -2.616], [-4.002, 14.007, -2.616], [0.0, 2.001, -2.616], [0.0, 6.003, -2.616], [-4.002, 4.002, -1.308], [-4.002, 8.004, -1.308], [-4.002, 12.006, -1.308], [0.0, 0.0, -1.308], [0.0, 4.002, -1.308], [0.0, 8.004, -1.308], [-2.001, 12.006, 0.0], [-6.003, 8.004, 0.0], [-6.003, 12.006, 0.0], [2.001, 8.004, 0.0], [-2.001, 4.002, 0.0], [-2.001, 8.004, 0.0], [-2.001, 10.005, 1.549], [-6.003, 6.003, 1.549], [-6.003, 10.005, 1.549], [2.001, 6.003, 1.549], [-2.001, 2.001, 1.549], [-2.001, 6.003, 1.549], [0.0, 10.005, 3.098], [-4.002, 6.003, 3.098], [-4.002, 10.005, 3.098], [-4.002, 14.007, 3.098], [0.0, 2.001, 3.098], [0.0, 6.003, 3.098], [-4.002, 4.002, 4.406], [-4.002, 8.004, 4.406], [-4.002, 12.006, 4.406], [0.0, 0.0, 4.406], [0.0, 4.002, 4.406], [0.0, 8.004, 4.406], [-1.967, 11.984, 5.706], [-5.984, 8.032, 5.691], [-6.018, 11.995, 5.715], [1.981, 7.988, 5.723], [-2.021, 3.978, 5.706], [-2.001, 8.02, 5.712], [-5.85, 6.019, 7.196], [-2.014, 5.997, 7.233], [1.91, 5.981, 7.294], [-6.037, 10.004, 7.297], [1.935, 9.989, 7.293], [-1.941, 10.008, 7.311], [-3.909, 13.989, 8.578], [-3.987, 10.066, 8.798], [-0.069, 1.952, 8.822], [-0.121, 5.868, 8.848], [-3.94, 6.039, 8.883], [0.001, 9.926, 8.973], [-4.008, 15.857, 9.972], [-3.928, 12.121, 9.997], [-3.846, 8.109, 10.151], [-3.899, 4.03, 10.225], [-0.069, 7.811, 10.246], [-0.027, 3.826, 10.346], [2.128, 4.877, 11.188], [-5.967, 8.204, 11.19], [2.036, 7.151, 11.305], [-1.977, 11.957, 11.4], [-2.07, 3.766, 11.685], [-2.024, 8.159, 11.694], [-6.663, 10.118, 11.931], [-2.322, 13.243, 12.423], [-1.777, 10.186, 13.255], [0.306, 9.396, 13.273], [-3.765, 6.181, 13.296], [-3.755, 10.915, 13.309], [-5.806, 6.907, 13.317], [-1.791, 5.535, 13.338], [2.28, 8.582, 13.364], [-5.696, 11.784, 13.397], [-7.725, 7.757, 13.394], [0.349, 4.711, 13.429], [-2.828, 2.98, 14.166], [-2.863, 7.76, 14.21], [-4.926, 8.563, 14.226], [-0.906, 11.764, 14.241], [-2.91, 12.521, 14.271], [-0.881, 2.219, 14.262], [-4.862, 13.425, 14.299], [-6.905, 9.388, 14.312], [-0.834, 7.03, 14.309], [1.213, 6.271, 14.374], [-4.028, 5.361, 15.134], [-4.063, 10.133, 15.167], [-0.021, 3.813, 15.156], [0.008, 8.643, 15.165], [-4.014, 15.004, 15.217], [-1.466, 10.801, 15.983], [-1.458, 6.026, 16.016], [-5.431, 7.586, 16.019], [2.56, 9.222, 16.017], [-5.423, 12.4, 16.064], [-4.664, 9.216, 17.075], [-4.65, 14.028, 17.113], [-0.665, 2.815, 17.089], [-0.64, 7.651, 17.057], [-0.657, 12.404, 17.054], [-2.617, 13.193, 17.025], [-6.637, 10.016, 17.006], [1.369, 6.796, 16.956], [-2.638, 3.621, 16.971], [-2.631, 8.407, 16.987], [-3.657, 10.775, 17.983], [-3.645, 15.589, 18.012], [0.341, 4.361, 17.977], [0.34, 9.2, 18.026], [-3.662, 5.953, 17.971], [-1.678, 9.972, 17.994], [-5.67, 6.768, 18.02], [-5.673, 11.574, 18.026], [2.322, 8.361, 17.993], [-1.683, 5.155, 18.028], [-4.793, 8.405, 19.001], [-4.788, 13.198, 19.021], [-0.815, 1.988, 19.01], [-0.803, 6.81, 18.979], [-0.798, 11.597, 19.0], [-2.299, 13.779, 19.79], [-6.312, 10.569, 19.782], [1.7, 7.386, 19.786], [-2.313, 4.152, 19.781], [-2.285, 8.989, 19.781], [-5.429, 7.401, 20.781], [-5.448, 12.181, 20.81], [2.562, 8.997, 20.812], [-1.444, 5.775, 20.749], [-1.43, 10.619, 20.807], [-3.434, 11.424, 20.787], [-7.43, 8.21, 20.767], [0.562, 5.005, 20.779], [0.558, 9.78, 20.731], [-3.417, 6.629, 20.794], [-4.449, 8.956, 21.762], [-4.47, 13.759, 21.775], [-0.452, 2.544, 21.81], [-0.47, 7.358, 21.708], [-0.461, 12.2, 21.797], [-2.427, 8.212, 21.734], [-2.45, 12.967, 21.743], [-6.441, 9.761, 21.719], [1.546, 6.555, 21.728], [-2.487, 3.274, 21.792], [-5.618, 6.594, 22.748], [-5.616, 11.362, 22.771], [2.356, 8.185, 22.771], [-1.658, 4.958, 22.68], [-1.594, 9.832, 22.784]]}, "structure_relaxed_in_r2scan": {"lattice_angstrom": [[4.002, 8.004, 0.0], [-8.004, 8.004, 0.0], [-0.541, 1.647, 38.932]], "species": ["Mo", "Mo", "Mo", "Mo", "Mo", "Mo", "N", "N", "N", "N", "N", "Mo", "Mo", "Mo", "Mo", "Mo", "Mo", "Mo", "Mo", "N", "N", "Mo", "N", "N", "Mo", "Mo", "Mo", "Mo", "Mo", "P", "P", "P", "P", "P", "P", "In", "In", "In", "In", "In", "In", "P", "P", "P", "P", "P", "P", "Ga", "Ga", "Ga", "Ga", "Ga", "Ga", "P", "P", "P", "P", "P", "P", "In", "In", "In", "In", "In", "In", "P", "P", "P", "P", "P", "P", "Ga", "Ga", "Ga", "Ga", "Ga", "Ga", "P", "P", "P", "P", "P", "P", "In", "In", "In", "In", "In", "In", "P", "P", "P", "P", "P", "P", "Ga", "Ga", "Ga", "Ga", "Ga", "Ga", "P", "P", "P", "P", "P", "P", "In", "In", "In", "In", "In", "In", "P", "P", "P", "P", "P", "P", "Ga", "Ga", "Ga", "Ga", "Ga", "Ga", "P", "P", "P", "P", "P", "P", "P", "N", "Mo", "N", "N", "N", "Mo", "Mo", "Mo", "Mo", "N", "N", "Mo", "Mo", "N", "N", "Mo", "N", "N", "Mo", "N", "Mo", "Mo", "Mo", "Mo", "Mo", "Mo", "Mo", "Mo", "Mo", "Mo", "Mo", "N", "N", "N", "N", "N", "Mo", "Mo", "Mo", "Mo", "Mo", "Mo", "Mo", "Mo", "Mo", "Mo", "N", "N", "N", "N", "N", "Mo", "Mo", "Mo", "Mo", "Mo", "Mo", "Mo", "Mo", "Mo", "Mo", "N", "N", "N", "N", "N", "Mo", "Mo", "Mo", "Mo", "Mo", "Mo", "Mo", "Mo", "Mo", "Mo", "N", "N", "N", "N", "N", "Mo", "Mo", "Mo", "Mo", "Mo"], "cartesian_positions_angstrom": [[1.414, 3.853, -15.406], [-6.514, 7.152, -15.422], [-2.551, 5.515, -15.442], [-2.515, 10.335, -15.412], [1.47, 8.735, -15.352], [0.33, 6.346, -14.527], [2.295, 5.484, -14.555], [-1.666, 7.125, -14.458], [-1.646, 11.997, -14.452], [-1.694, 2.29, -14.366], [-5.677, 8.74, -14.388], [-3.626, 12.794, -14.514], [0.27, 11.129, -14.329], [-3.627, 8.009, -14.283], [0.243, 1.416, -14.266], [-0.817, 4.016, -13.628], [-4.703, 5.658, -13.467], [3.307, 6.888, -13.424], [-4.807, 10.476, -13.452], [-2.659, 14.427, -13.553], [-2.758, 4.819, -13.551], [-0.877, 8.805, -13.479], [1.161, 3.131, -13.53], [-2.763, 9.706, -13.463], [1.888, 9.374, -12.585], [-1.667, 6.218, -12.367], [-2.094, 11.349, -12.34], [-5.842, 8.054, -12.44], [1.24, 4.746, -12.114], [0.805, 7.186, -12.208], [0.022, 10.576, -11.888], [-3.711, 7.366, -11.781], [-4.275, 12.518, -12.115], [-0.014, 0.642, -11.801], [-0.866, 4.193, -11.144], [-1.928, 13.546, -10.332], [-5.997, 10.304, -10.35], [-1.914, 2.121, -9.749], [1.932, 5.686, -9.656], [-2.116, 10.246, -9.821], [-1.98, 6.136, -9.606], [-3.864, 13.993, -8.483], [-4.146, 5.95, -8.384], [0.183, 2.011, -8.378], [-0.031, 9.998, -8.32], [-4.172, 10.009, -8.408], [0.012, 6.048, -8.085], [-4.026, 4.003, -7.009], [-4.077, 7.998, -7.088], [-3.998, 12.015, -7.085], [0.064, -0.018, -7.115], [0.006, 3.939, -6.958], [0.017, 8.072, -6.897], [-2.026, 12.001, -5.721], [-6.013, 7.996, -5.716], [-5.971, 12.01, -5.712], [2.076, 8.012, -5.724], [-2.022, 3.992, -5.709], [-2.06, 8.017, -5.731], [-2.001, 10.005, -4.164], [-6.003, 6.003, -4.164], [-6.003, 10.005, -4.164], [2.001, 6.003, -4.164], [-2.001, 2.001, -4.164], [-2.001, 6.003, -4.164], [0.0, 10.005, -2.616], [-4.002, 6.003, -2.616], [-4.002, 10.005, -2.616], [-4.002, 14.007, -2.616], [0.0, 2.001, -2.616], [0.0, 6.003, -2.616], [-4.002, 4.002, -1.308], [-4.002, 8.004, -1.308], [-4.002, 12.006, -1.308], [0.0, 0.0, -1.308], [0.0, 4.002, -1.308], [0.0, 8.004, -1.308], [-2.001, 12.006, 0.0], [-6.003, 8.004, 0.0], [-6.003, 12.006, 0.0], [2.001, 8.004, 0.0], [-2.001, 4.002, 0.0], [-2.001, 8.004, 0.0], [-2.001, 10.005, 1.549], [-6.003, 6.003, 1.549], [-6.003, 10.005, 1.549], [2.001, 6.003, 1.549], [-2.001, 2.001, 1.549], [-2.001, 6.003, 1.549], [0.0, 10.005, 3.098], [-4.002, 6.003, 3.098], [-4.002, 10.005, 3.098], [-4.002, 14.007, 3.098], [0.0, 2.001, 3.098], [0.0, 6.003, 3.098], [-4.002, 4.002, 4.406], [-4.002, 8.004, 4.406], [-4.002, 12.006, 4.406], [0.0, 0.0, 4.406], [0.0, 4.002, 4.406], [0.0, 8.004, 4.406], [-1.973, 11.988, 5.707], [-5.988, 8.038, 5.69], [-6.016, 11.999, 5.722], [1.985, 8.0, 5.726], [-2.018, 3.983, 5.711], [-2.004, 8.028, 5.708], [-5.861, 6.024, 7.188], [-2.042, 6.01, 7.223], [1.908, 5.992, 7.283], [-6.04, 10.002, 7.295], [1.948, 9.998, 7.298], [-1.943, 10.01, 7.302], [-3.916, 14.006, 8.585], [-3.988, 10.053, 8.793], [-0.056, 1.979, 8.848], [-0.134, 5.913, 8.824], [-3.959, 6.051, 8.876], [0.005, 9.945, 8.961], [-3.984, 15.875, 9.996], [-3.934, 12.111, 9.979], [-3.844, 8.099, 10.164], [-3.922, 4.037, 10.201], [-0.035, 7.843, 10.235], [-0.017, 3.912, 10.319], [2.127, 4.862, 11.19], [-5.956, 8.205, 11.229], [2.041, 7.162, 11.338], [-1.991, 11.965, 11.396], [-2.067, 3.86, 11.66], [-2.005, 8.103, 11.714], [-6.7, 10.131, 11.955], [-2.314, 13.252, 12.433], [-1.823, 10.201, 13.266], [0.368, 9.436, 13.303], [-3.811, 6.222, 13.292], [-3.756, 10.875, 13.237], [-5.816, 6.862, 13.336], [-1.841, 5.643, 13.319], [2.352, 8.624, 13.368], [-5.551, 11.75, 13.383], [-7.716, 7.801, 13.428], [0.383, 4.757, 13.502], [-2.813, 3.055, 14.197], [-2.888, 7.783, 14.27], [-4.928, 8.567, 14.264], [-0.906, 11.766, 14.273], [-2.937, 12.544, 14.291], [-0.866, 2.264, 14.31], [-4.865, 13.459, 14.308], [-6.866, 9.451, 14.355], [-0.828, 7.06, 14.347], [1.246, 6.329, 14.373], [-4.043, 5.385, 15.157], [-4.034, 10.147, 15.204], [0.004, 3.86, 15.156], [0.03, 8.693, 15.153], [-4.006, 15.036, 15.23], [-1.474, 10.773, 15.969], [-1.427, 6.026, 16.01], [-5.436, 7.624, 16.036], [2.54, 9.226, 16.003], [-5.402, 12.408, 16.055], [-4.592, 9.23, 17.066], [-4.594, 14.037, 17.107], [-0.639, 2.796, 17.065], [-0.587, 7.638, 17.061], [-0.647, 12.396, 17.016], [-2.64, 13.126, 17.005], [-6.625, 10.011, 17.049], [1.383, 6.776, 16.93], [-2.645, 3.595, 17.0], [-2.618, 8.345, 17.017], [-3.65, 10.842, 17.976], [-3.662, 15.667, 18.04], [0.356, 4.397, 17.941], [0.329, 9.253, 18.043], [-3.652, 5.976, 17.944], [-1.714, 9.968, 17.996], [-5.727, 6.739, 17.993], [-5.682, 11.597, 18.042], [2.277, 8.355, 17.986], [-1.699, 5.153, 18.029], [-4.851, 8.382, 18.97], [-4.801, 13.228, 19.004], [-0.873, 1.999, 18.97], [-0.818, 6.809, 18.974], [-0.857, 11.625, 18.976], [-2.298, 13.82, 19.788], [-6.322, 10.57, 19.774], [1.705, 7.391, 19.78], [-2.328, 4.17, 19.769], [-2.266, 8.984, 19.78], [-5.392, 7.432, 20.778], [-5.42, 12.177, 20.786], [2.584, 9.011, 20.79], [-1.413, 5.754, 20.755], [-1.4, 10.623, 20.784], [-3.429, 11.425, 20.775], [-7.453, 8.241, 20.769], [0.575, 5.006, 20.791], [0.544, 9.772, 20.727], [-3.414, 6.619, 20.771], [-4.456, 9.026, 21.784], [-4.48, 13.822, 21.704], [-0.472, 2.591, 21.808], [-0.474, 7.38, 21.686], [-0.482, 12.233, 21.79], [-2.476, 8.228, 21.731], [-2.495, 13.026, 21.733], [-6.472, 9.842, 21.728], [1.512, 6.617, 21.741], [-2.539, 3.317, 21.764], [-5.613, 6.64, 22.734], [-5.586, 11.434, 22.781], [2.381, 8.224, 22.8], [-1.68, 4.962, 22.676], [-1.598, 9.832, 22.771]]}}, {"contact_face": "(103)", "contact_strains_percent": [3.1, -2.8], "area_angstrom2": 96.1, "formula": "Ga23In25Mo68N36P54", "electron_barrier_eV": 0.65, "hole_barrier_eV": 1.09, "interface_energy_J_per_m2": 1.15, "rough_electron_barriers_at_the_semiconductors_upper_and_lower_faces_from_the_field_in_its_middle_eV": [0.38, 0.91], "k_mesh": [4, 2, 1], "largest_force_eV_per_angstrom": 0.151, "relaxation_settled": false, "thickest_mixed_layer_angstrom": 0.0, "contact_atoms": 104, "contact_atoms_over_3.6_angstrom_from_the_semiconductors": 62, "structure_from_the_learned_potential": {"lattice_angstrom": [[-8.004, 0.0, 0.0], [-4.002, -12.006, 0.0], [1.884, 3.579, 37.374]], "species": ["Mo", "Mo", "N", "Mo", "N", "N", "Mo", "N", "N", "Mo", "Mo", "N", "Mo", "Mo", "Mo", "N", "Mo", "Mo", "Mo", "Mo", "N", "N", "Mo", "N", "Mo", "Mo", "N", "Mo", "N", "Mo", "Mo", "Mo", "P", "P", "P", "P", "P", "P", "In", "In", "In", "In", "In", "In", "P", "P", "P", "P", "P", "P", "Ga", "Ga", "Ga", "Ga", "Ga", "Ga", "P", "P", "P", "P", "P", "P", "In", "In", "In", "In", "In", "In", "P", "P", "P", "P", "P", "P", "Ga", "Ga", "Ga", "Ga", "Ga", "Ga", "P", "P", "P", "P", "P", "P", "In", "In", "In", "In", "In", "In", "P", "P", "P", "P", "P", "P", "Ga", "Ga", "Ga", "Ga", "Ga", "Ga", "P", "P", "P", "P", "P", "P", "In", "In", "In", "In", "In", "In", "P", "P", "P", "P", "P", "P", "Ga", "Ga", "Ga", "In", "Ga", "P", "P", "P", "Ga", "P", "N", "P", "P", "N", "N", "Mo", "Mo", "Mo", "N", "N", "N", "Mo", "Mo", "Mo", "Mo", "Mo", "Mo", "Mo", "Mo", "Mo", "Mo", "Mo", "Mo", "N", "N", "N", "Mo", "N", "N", "N", "Mo", "Mo", "Mo", "Mo", "Mo", "Mo", "Mo", "Mo", "Mo", "Mo", "Mo", "N", "N", "N", "N", "N", "N", "Mo", "Mo", "Mo", "Mo", "Mo", "Mo", "Mo", "Mo", "Mo", "Mo", "Mo", "Mo", "N", "N", "N", "N", "N", "N", "Mo", "Mo", "Mo", "Mo", "Mo", "Mo", "Mo", "Mo", "Mo"], "cartesian_positions_angstrom": [[-10.606, -11.125, -15.857], [-8.046, -3.06, -15.784], [-10.143, -9.087, -15.839], [-9.34, -7.117, -15.709], [-7.45, -1.051, -15.761], [-8.734, -5.112, -15.769], [-2.808, -2.269, -15.349], [-3.471, -4.283, -15.357], [-4.762, -8.293, -15.356], [-5.666, -10.219, -15.24], [-4.187, -6.231, -15.159], [-2.188, -0.262, -15.286], [-5.59, -1.506, -14.696], [-6.93, -5.557, -14.69], [-8.404, -9.494, -14.627], [-3.874, -10.71, -14.201], [-3.094, -8.699, -14.022], [-1.893, -4.836, -13.989], [-0.653, -0.786, -13.915], [-6.041, -8.075, -13.66], [-3.966, -2.019, -13.568], [-6.75, -9.958, -13.487], [-4.554, -4.102, -13.478], [-5.292, -6.088, -13.427], [-7.432, -11.865, -13.466], [-7.624, -3.226, -13.15], [-6.833, -1.291, -13.061], [-10.253, -11.378, -13.069], [-8.106, -5.26, -13.026], [-8.775, -7.186, -12.977], [-2.31, -2.338, -12.51], [-3.575, -6.617, -12.406], [-10.294, -8.598, -11.771], [-1.579, -0.121, -11.776], [-2.814, -4.466, -11.743], [-5.991, -3.834, -11.452], [-6.863, -7.899, -11.384], [-8.748, -11.85, -11.268], [-6.199, -10.051, -10.117], [-6.119, -5.914, -9.995], [-5.637, -1.889, -9.966], [-2.1, -6.216, -9.883], [-1.824, -2.098, -9.813], [-9.98, -10.124, -9.772], [-4.134, -10.036, -8.459], [-7.77, -1.946, -8.398], [-8.073, -5.964, -8.36], [-4.124, -6.03, -8.351], [-7.983, -9.988, -8.247], [-3.823, -2.009, -8.222], [-8.034, -7.968, -7.0], [-7.976, -3.95, -7.052], [-4.071, -8.041, -7.074], [-3.974, -4.035, -6.999], [-7.968, -11.996, -6.96], [0.002, 0.019, -7.062], [-10.064, -8.006, -5.74], [-1.961, -4.004, -5.717], [-6.028, -8.003, -5.714], [-5.992, -4.011, -5.721], [-10.01, -12.001, -5.72], [-5.96, -12.004, -5.699], [-10.005, -10.005, -4.164], [-2.001, -6.003, -4.164], [-6.003, -10.005, -4.164], [-6.003, -6.003, -4.164], [-6.003, -2.001, -4.164], [-2.001, -2.001, -4.164], [-8.004, -10.005, -2.616], [-8.004, -6.003, -2.616], [-4.002, -10.005, -2.616], [-4.002, -6.003, -2.616], [-4.002, -2.001, -2.616], [-8.004, -2.001, -2.616], [-8.004, -8.004, -1.308], [-8.004, -4.002, -1.308], [-4.002, -8.004, -1.308], [-4.002, -4.002, -1.308], [-8.004, -12.006, -1.308], [0.0, 0.0, -1.308], [-10.005, -8.004, 0.0], [-2.001, -4.002, 0.0], [-6.003, -8.004, 0.0], [-6.003, -4.002, 0.0], [-10.005, -12.006, 0.0], [-6.003, -12.006, 0.0], [-10.005, -10.005, 1.549], [-2.001, -6.003, 1.549], [-6.003, -10.005, 1.549], [-6.003, -6.003, 1.549], [-6.003, -2.001, 1.549], [-2.001, -2.001, 1.549], [-8.004, -10.005, 3.098], [-8.004, -6.003, 3.098], [-4.002, -10.005, 3.098], [-4.002, -6.003, 3.098], [-4.002, -2.001, 3.098], [-8.004, -2.001, 3.098], [-8.004, -8.004, 4.406], [-8.004, -4.002, 4.406], [-4.002, -8.004, 4.406], [-4.002, -4.002, 4.406], [-8.004, -12.006, 4.406], [0.0, 0.0, 4.406], [-9.997, -7.996, 5.697], [-2.015, -4.004, 5.732], [-5.942, -8.073, 5.741], [-6.03, -3.898, 5.684], [-10.047, -12.067, 5.789], [-6.002, -12.02, 5.721], [-5.789, -5.935, 7.065], [-2.3, -1.996, 7.255], [-9.89, -9.988, 7.222], [-9.897, -6.02, 7.267], [-5.821, -10.094, 7.34], [-6.321, -2.054, 7.435], [-7.725, -6.291, 8.546], [-3.933, -5.711, 8.737], [-7.886, -10.127, 8.784], [-4.277, -1.953, 8.914], [-3.76, -9.846, 8.963], [-8.493, -1.888, 9.021], [-7.849, -8.167, 9.981], [-8.427, -11.955, 10.114], [-3.578, -3.84, 10.159], [-4.193, -7.712, 10.303], [-8.282, -5.296, 10.533], [-1.239, -3.237, 10.613], [-11.227, -11.013, 10.78], [-9.784, -7.041, 10.933], [-1.002, -0.483, 10.967], [-3.083, -0.224, 12.262], [-7.334, -5.478, 12.255], [-5.711, -8.292, 12.326], [-4.415, -4.243, 12.332], [-8.713, -9.535, 12.409], [-6.051, -1.539, 12.411], [-9.387, -11.518, 12.478], [-7.996, -7.616, 12.537], [-6.642, -3.469, 12.645], [-0.608, -0.672, 12.975], [-1.933, -4.696, 13.034], [-3.264, -8.632, 13.072], [-3.993, -10.544, 13.115], [-1.353, -2.698, 13.128], [-2.629, -6.662, 13.19], [-4.33, -2.007, 13.458], [-5.773, -6.062, 13.479], [-7.094, -10.093, 13.515], [-8.326, -5.238, 14.108], [-7.082, -1.182, 14.168], [-9.704, -9.224, 14.173], [-1.826, -0.538, 14.619], [-3.136, -4.501, 14.663], [-4.494, -8.488, 14.71], [-5.229, -10.481, 14.824], [-2.562, -2.467, 14.851], [-3.927, -6.434, 14.855], [-6.062, -3.657, 15.233], [-5.213, -1.718, 15.273], [-6.532, -5.71, 15.314], [-7.884, -9.726, 15.328], [-8.696, -11.707, 15.318], [-7.336, -7.705, 15.318], [-11.361, -10.904, 15.751], [-8.693, -2.924, 15.749], [-10.021, -6.897, 15.766], [-6.334, -10.28, 16.595], [-3.684, -2.236, 16.617], [-5.016, -6.239, 16.627], [-9.076, -9.518, 16.979], [-6.391, -1.511, 16.968], [-7.742, -5.503, 16.982], [-8.443, -7.489, 17.082], [-9.793, -11.489, 17.107], [-7.111, -3.48, 17.086], [-4.444, -10.714, 17.524], [-1.789, -2.698, 17.511], [-3.121, -6.694, 17.528], [-3.841, -8.677, 17.571], [-1.207, -0.675, 17.6], [-2.532, -4.667, 17.595], [-6.527, -7.933, 17.977], [-7.897, -11.945, 18.023], [-5.233, -3.906, 18.036], [-10.901, -11.248, 18.875], [-8.25, -3.29, 18.86], [-9.554, -7.266, 18.842], [-5.563, -10.524, 19.289], [-2.941, -2.501, 19.264], [-4.249, -6.514, 19.297], [-4.988, -8.498, 19.331], [-2.324, -0.491, 19.378], [-3.667, -4.483, 19.346], [-9.011, -11.692, 19.796], [-6.386, -3.697, 19.81], [-7.64, -7.725, 19.69], [-8.407, -9.66, 19.897], [-5.71, -1.663, 19.889], [-7.059, -5.694, 19.884], [-11.144, -8.989, 20.296], [-8.425, -0.905, 20.304], [-9.778, -4.931, 20.25], [-3.463, -0.277, 21.145], [-4.787, -4.275, 21.094], [-6.103, -8.216, 21.097]]}, "structure_relaxed_in_r2scan": {"lattice_angstrom": [[-8.004, 0.0, 0.0], [-4.002, -12.006, 0.0], [2.482, 3.674, 37.339]], "species": ["Mo", "Mo", "N", "Mo", "N", "N", "Mo", "N", "N", "Mo", "Mo", "N", "Mo", "Mo", "Mo", "N", "Mo", "Mo", "Mo", "Mo", "N", "N", "Mo", "N", "Mo", "Mo", "N", "Mo", "N", "Mo", "Mo", "Mo", "P", "P", "P", "P", "P", "P", "In", "In", "In", "In", "In", "In", "P", "P", "P", "P", "P", "P", "Ga", "Ga", "Ga", "Ga", "Ga", "Ga", "P", "P", "P", "P", "P", "P", "In", "In", "In", "In", "In", "In", "P", "P", "P", "P", "P", "P", "Ga", "Ga", "Ga", "Ga", "Ga", "Ga", "P", "P", "P", "P", "P", "P", "In", "In", "In", "In", "In", "In", "P", "P", "P", "P", "P", "P", "Ga", "Ga", "Ga", "Ga", "Ga", "Ga", "P", "P", "P", "P", "P", "P", "In", "In", "In", "In", "In", "In", "P", "P", "P", "P", "P", "P", "Ga", "Ga", "Ga", "In", "Ga", "P", "P", "P", "Ga", "P", "N", "P", "P", "N", "N", "Mo", "Mo", "Mo", "N", "N", "N", "Mo", "Mo", "Mo", "Mo", "Mo", "Mo", "Mo", "Mo", "Mo", "Mo", "Mo", "Mo", "N", "N", "N", "Mo", "N", "N", "N", "Mo", "Mo", "Mo", "Mo", "Mo", "Mo", "Mo", "Mo", "Mo", "Mo", "Mo", "N", "N", "N", "N", "N", "N", "Mo", "Mo", "Mo", "Mo", "Mo", "Mo", "Mo", "Mo", "Mo", "Mo", "Mo", "Mo", "N", "N", "N", "N", "N", "N", "Mo", "Mo", "Mo", "Mo", "Mo", "Mo", "Mo", "Mo", "Mo"], "cartesian_positions_angstrom": [[-11.195, -11.137, -15.835], [-8.649, -3.084, -15.748], [-10.646, -9.103, -15.875], [-10.025, -7.099, -15.562], [-8.061, -1.077, -15.734], [-9.35, -5.128, -15.752], [-3.335, -2.335, -15.307], [-3.995, -4.325, -15.386], [-5.342, -8.338, -15.306], [-6.246, -10.251, -15.2], [-4.729, -6.252, -15.22], [-2.769, -0.299, -15.242], [-6.142, -1.563, -14.72], [-7.546, -5.591, -14.706], [-8.929, -9.589, -14.761], [-4.402, -10.712, -14.185], [-3.618, -8.68, -13.989], [-2.529, -4.845, -13.947], [-1.251, -0.77, -13.878], [-6.635, -8.108, -13.675], [-4.497, -2.031, -13.632], [-7.381, -9.944, -13.435], [-5.121, -4.083, -13.52], [-5.928, -6.073, -13.563], [-7.862, -11.877, -13.37], [-8.265, -3.262, -13.06], [-7.402, -1.402, -13.053], [-10.94, -11.555, -13.079], [-8.696, -5.247, -12.997], [-9.283, -7.152, -12.87], [-2.834, -2.451, -12.46], [-4.316, -6.694, -12.509], [-10.936, -8.582, -11.687], [-2.084, -0.127, -11.694], [-3.498, -4.574, -11.685], [-6.493, -3.786, -11.416], [-6.887, -7.832, -11.295], [-9.333, -11.816, -11.314], [-6.172, -9.987, -10.057], [-6.102, -5.831, -9.874], [-5.792, -1.913, -9.914], [-1.894, -6.278, -10.145], [-1.728, -2.226, -9.938], [-10.058, -10.002, -9.72], [-4.174, -10.025, -8.372], [-7.843, -1.951, -8.319], [-8.075, -5.956, -8.292], [-3.962, -6.053, -8.452], [-8.004, -9.986, -8.26], [-3.814, -2.044, -8.347], [-8.013, -7.961, -6.987], [-7.966, -3.974, -7.0], [-4.057, -7.99, -7.068], [-3.938, -4.058, -7.071], [-8.009, -12.045, -7.023], [-0.055, 0.022, -7.016], [-10.047, -8.009, -5.726], [-1.969, -3.995, -5.706], [-6.013, -7.994, -5.697], [-5.946, -4.009, -5.727], [-10.029, -12.006, -5.724], [-6.028, -12.011, -5.691], [-10.005, -10.005, -4.164], [-2.001, -6.003, -4.164], [-6.003, -10.005, -4.164], [-6.003, -6.003, -4.164], [-6.003, -2.001, -4.164], [-2.001, -2.001, -4.164], [-8.004, -10.005, -2.616], [-8.004, -6.003, -2.616], [-4.002, -10.005, -2.616], [-4.002, -6.003, -2.616], [-4.002, -2.001, -2.616], [-8.004, -2.001, -2.616], [-8.004, -8.004, -1.308], [-8.004, -4.002, -1.308], [-4.002, -8.004, -1.308], [-4.002, -4.002, -1.308], [-8.004, -12.006, -1.308], [0.0, 0.0, -1.308], [-10.005, -8.004, 0.0], [-2.001, -4.002, 0.0], [-6.003, -8.004, 0.0], [-6.003, -4.002, 0.0], [-10.005, -12.006, 0.0], [-6.003, -12.006, 0.0], [-10.005, -10.005, 1.549], [-2.001, -6.003, 1.549], [-6.003, -10.005, 1.549], [-6.003, -6.003, 1.549], [-6.003, -2.001, 1.549], [-2.001, -2.001, 1.549], [-8.004, -10.005, 3.098], [-8.004, -6.003, 3.098], [-4.002, -10.005, 3.098], [-4.002, -6.003, 3.098], [-4.002, -2.001, 3.098], [-8.004, -2.001, 3.098], [-8.004, -8.004, 4.406], [-8.004, -4.002, 4.406], [-4.002, -8.004, 4.406], [-4.002, -4.002, 4.406], [-8.004, -12.006, 4.406], [0.0, 0.0, 4.406], [-9.993, -7.999, 5.701], [-2.009, -4.007, 5.726], [-5.943, -8.064, 5.746], [-6.037, -3.891, 5.694], [-10.048, -12.058, 5.782], [-6.007, -12.009, 5.709], [-5.782, -5.928, 7.084], [-2.297, -1.984, 7.243], [-9.896, -9.992, 7.242], [-9.849, -6.025, 7.276], [-5.836, -10.096, 7.352], [-6.347, -2.03, 7.445], [-7.702, -6.288, 8.615], [-3.893, -5.701, 8.713], [-7.897, -10.136, 8.815], [-4.276, -1.946, 8.884], [-3.778, -9.861, 8.959], [-8.508, -1.799, 9.013], [-7.87, -8.189, 10.058], [-8.425, -11.985, 10.141], [-3.556, -3.818, 10.127], [-4.179, -7.697, 10.255], [-8.3, -5.246, 10.563], [-1.226, -3.174, 10.601], [-11.297, -10.976, 10.819], [-9.814, -6.988, 10.957], [-1.051, -0.443, 11.044], [-3.1, -0.267, 12.34], [-7.393, -5.482, 12.29], [-5.743, -8.308, 12.221], [-4.487, -4.238, 12.218], [-8.708, -9.555, 12.492], [-6.114, -1.559, 12.397], [-9.415, -11.524, 12.503], [-8.03, -7.591, 12.6], [-6.712, -3.476, 12.729], [-0.61, -0.587, 13.064], [-1.96, -4.639, 13.09], [-3.285, -8.522, 13.101], [-4.048, -10.407, 13.126], [-1.426, -2.658, 13.119], [-2.697, -6.582, 13.22], [-4.473, -2.01, 13.531], [-5.827, -6.074, 13.5], [-7.095, -10.088, 13.558], [-8.348, -5.229, 14.128], [-7.076, -1.12, 14.165], [-9.77, -9.202, 14.198], [-1.848, -0.511, 14.729], [-3.151, -4.44, 14.752], [-4.55, -8.438, 14.75], [-5.265, -10.46, 14.844], [-2.626, -2.434, 14.877], [-4.005, -6.374, 14.869], [-6.075, -3.671, 15.251], [-5.252, -1.719, 15.373], [-6.608, -5.691, 15.369], [-7.941, -9.719, 15.342], [-8.684, -11.718, 15.337], [-7.289, -7.723, 15.321], [-11.455, -10.933, 15.834], [-8.757, -2.925, 15.781], [-10.132, -6.921, 15.856], [-6.35, -10.212, 16.588], [-3.71, -2.15, 16.658], [-5.053, -6.18, 16.626], [-9.181, -9.427, 16.984], [-6.501, -1.432, 17.046], [-7.831, -5.438, 17.099], [-8.442, -7.447, 17.056], [-9.778, -11.426, 17.1], [-7.12, -3.43, 17.069], [-4.548, -10.648, 17.63], [-1.862, -2.647, 17.574], [-3.234, -6.628, 17.618], [-3.801, -8.667, 17.441], [-1.119, -0.684, 17.452], [-2.414, -4.667, 17.457], [-6.522, -7.9, 17.996], [-7.906, -11.91, 18.07], [-5.317, -3.888, 18.209], [-10.902, -11.164, 18.842], [-8.239, -3.214, 18.824], [-9.561, -7.163, 18.798], [-5.64, -10.421, 19.441], [-3.001, -2.402, 19.364], [-4.35, -6.407, 19.399], [-4.924, -8.435, 19.244], [-2.228, -0.426, 19.258], [-3.554, -4.442, 19.212], [-9.042, -11.628, 19.801], [-6.503, -3.627, 19.942], [-7.646, -7.682, 19.666], [-8.403, -9.586, 19.884], [-5.689, -1.609, 19.86], [-7.046, -5.676, 19.731], [-11.159, -8.969, 20.297], [-8.382, -0.873, 20.252], [-9.783, -4.884, 20.283], [-3.403, -0.176, 21.029], [-4.753, -4.172, 20.928], [-6.056, -8.097, 21.045]]}}, {"contact_face": "(110)", "contact_strains_percent": [1.0, -0.2], "area_angstrom2": 96.1, "formula": "Ga24In24Mo73N36P53", "electron_barrier_eV": 0.96, "hole_barrier_eV": 0.77, "interface_energy_J_per_m2": 1.17, "rough_electron_barriers_at_the_semiconductors_upper_and_lower_faces_from_the_field_in_its_middle_eV": [0.73, 1.19], "k_mesh": [4, 2, 1], "largest_force_eV_per_angstrom": 0.106, "relaxation_settled": true, "thickest_mixed_layer_angstrom": 0.8, "contact_atoms": 109, "contact_atoms_over_3.6_angstrom_from_the_semiconductors": 65, "structure_from_the_learned_potential": {"lattice_angstrom": [[8.004, 0.0, 0.0], [0.0, 12.006, 0.0], [0.007, -2.407, 37.875]], "species": ["Mo", "Mo", "Mo", "Mo", "Mo", "Mo", "Mo", "Mo", "N", "N", "N", "N", "Mo", "Mo", "Mo", "Mo", "Mo", "N", "Mo", "N", "N", "N", "Mo", "Mo", "Mo", "Mo", "Mo", "Mo", "N", "Mo", "Mo", "Mo", "Mo", "N", "N", "P", "P", "P", "P", "N", "In", "In", "In", "In", "In", "In", "P", "P", "P", "P", "P", "P", "Ga", "Ga", "Ga", "Ga", "Ga", "Ga", "P", "P", "P", "P", "P", "P", "In", "In", "In", "In", "In", "In", "P", "P", "P", "P", "P", "P", "Ga", "Ga", "Ga", "Ga", "Ga", "Ga", "P", "P", "P", "P", "P", "P", "In", "In", "In", "In", "In", "In", "P", "P", "P", "P", "P", "P", "Ga", "Ga", "Ga", "Ga", "Ga", "Ga", "P", "P", "P", "P", "P", "P", "In", "In", "In", "In", "In", "In", "P", "P", "P", "P", "P", "P", "Ga", "Ga", "Ga", "Ga", "Ga", "Ga", "P", "P", "P", "P", "P", "P", "Mo", "N", "P", "Mo", "Mo", "N", "N", "Mo", "Mo", "N", "Mo", "Mo", "Mo", "Mo", "N", "Mo", "Mo", "Mo", "N", "Mo", "Mo", "N", "N", "Mo", "Mo", "Mo", "N", "N", "N", "N", "Mo", "Mo", "Mo", "Mo", "Mo", "Mo", "Mo", "Mo", "N", "N", "N", "N", "Mo", "Mo", "Mo", "Mo", "Mo", "Mo", "Mo", "Mo", "N", "N", "N", "N", "Mo", "Mo", "Mo", "Mo", "Mo", "Mo", "Mo", "Mo", "N", "N", "N", "N", "Mo", "Mo", "Mo", "Mo", "Mo", "Mo", "Mo", "Mo"], "cartesian_positions_angstrom": [[1.896, 10.027, -15.556], [6.166, 10.033, -15.522], [6.153, 4.026, -15.496], [1.89, 4.033, -15.492], [5.884, 1.04, -15.483], [5.882, 7.044, -15.491], [2.124, 1.019, -15.494], [2.123, 7.023, -15.48], [4.031, 9.994, -15.566], [4.017, 4.022, -15.509], [7.996, 1.049, -15.46], [8.006, 6.99, -15.453], [3.906, 11.535, -14.155], [4.126, 8.502, -14.066], [4.114, 2.476, -14.034], [3.878, 5.559, -14.009], [7.895, 8.621, -13.974], [5.987, 5.506, -13.982], [0.135, 11.459, -13.975], [2.013, 8.574, -13.976], [6.012, 11.51, -13.966], [2.005, 2.511, -13.963], [7.915, 2.607, -13.912], [0.089, 5.433, -13.907], [5.91, 7.007, -12.594], [1.966, 10.097, -12.569], [2.244, 1.049, -12.555], [2.345, 7.064, -12.56], [4.008, 3.996, -12.521], [5.619, 0.989, -12.536], [1.986, 4.038, -12.515], [6.023, 4.014, -12.502], [5.804, 9.987, -12.491], [7.91, 10.048, -12.493], [8.007, 4.027, -12.302], [7.953, 0.991, -11.982], [0.097, 7.085, -11.946], [3.881, 11.328, -11.663], [4.21, 8.273, -11.562], [3.904, 0.939, -11.216], [5.973, 5.649, -10.033], [2.042, 5.664, -9.992], [2.047, 2.513, -9.984], [5.955, 2.473, -9.977], [1.988, 9.857, -9.826], [6.021, 9.998, -9.769], [-0.001, 5.927, -8.418], [-0.001, 2.036, -8.418], [4.014, 5.979, -8.362], [4.002, 2.11, -8.34], [0.013, 9.966, -8.243], [3.986, 10.009, -8.251], [0.006, 0.068, -7.048], [0.006, 3.983, -7.033], [-0.002, 7.894, -7.036], [3.992, 12.09, -7.048], [4.011, 4.03, -6.979], [4.007, 7.962, -7.024], [6.003, 0.013, -5.732], [6.023, 4.005, -5.696], [6.009, 7.986, -5.715], [1.998, 12.022, -5.721], [1.996, 4.006, -5.698], [1.999, 7.985, -5.718], [6.003, 10.005, -4.164], [6.003, 2.001, -4.164], [6.003, 6.003, -4.164], [2.001, 10.005, -4.164], [2.001, 2.001, -4.164], [2.001, 6.003, -4.164], [8.004, 10.005, -2.616], [0.0, 2.001, -2.616], [0.0, 6.003, -2.616], [4.002, 10.005, -2.616], [4.002, 2.001, -2.616], [4.002, 6.003, -2.616], [0.0, 0.0, -1.308], [0.0, 4.002, -1.308], [0.0, 8.004, -1.308], [4.002, 12.006, -1.308], [4.002, 4.002, -1.308], [4.002, 8.004, -1.308], [6.003, 0.0, 0.0], [6.003, 4.002, 0.0], [6.003, 8.004, 0.0], [2.001, 12.006, 0.0], [2.001, 4.002, 0.0], [2.001, 8.004, 0.0], [6.003, 10.005, 1.549], [6.003, 2.001, 1.549], [6.003, 6.003, 1.549], [2.001, 10.005, 1.549], [2.001, 2.001, 1.549], [2.001, 6.003, 1.549], [8.004, 10.005, 3.098], [0.0, 2.001, 3.098], [0.0, 6.003, 3.098], [4.002, 10.005, 3.098], [4.002, 2.001, 3.098], [4.002, 6.003, 3.098], [0.0, 0.0, 4.406], [0.0, 4.002, 4.406], [0.0, 8.004, 4.406], [4.002, 12.006, 4.406], [4.002, 4.002, 4.406], [4.002, 8.004, 4.406], [6.011, -0.011, 5.642], [6.003, 4.074, 5.746], [6.003, 7.922, 5.754], [1.994, 11.998, 5.642], [2.002, 4.068, 5.749], [2.002, 7.928, 5.755], [6.016, 1.994, 7.152], [6.055, 10.001, 7.164], [1.979, 1.988, 7.162], [1.946, 10.007, 7.168], [1.996, 5.998, 7.472], [6.01, 5.995, 7.478], [4.002, 10.194, 8.604], [4.001, 1.924, 8.62], [7.994, 1.908, 8.674], [8.001, 10.008, 8.748], [0.004, 5.958, 9.111], [4.0, 6.0, 9.15], [4.017, 8.398, 9.97], [7.982, -0.01, 10.074], [4.016, 0.064, 10.088], [3.987, 3.668, 10.166], [-0.001, 3.711, 10.193], [0.012, 8.142, 10.217], [1.992, 0.046, 11.374], [5.951, 3.303, 11.423], [2.027, 3.287, 11.424], [6.004, 0.04, 11.421], [5.963, 8.676, 11.447], [2.064, 8.677, 11.454], [3.977, 6.964, 12.13], [3.939, 5.186, 12.844], [7.95, 4.793, 12.988], [1.935, 1.573, 13.269], [2.085, 10.572, 13.283], [7.995, 1.618, 13.294], [4.002, 10.568, 13.295], [6.054, 1.67, 13.294], [5.933, 10.475, 13.315], [7.993, 7.629, 13.456], [2.17, 4.588, 13.482], [5.695, 4.558, 13.498], [1.906, 7.622, 13.582], [6.054, 7.629, 13.59], [5.966, 0.095, 14.804], [4.084, 9.103, 14.859], [3.878, 6.102, 14.87], [0.047, 0.155, 14.857], [1.993, 3.115, 14.874], [3.869, 0.021, 14.864], [7.908, 3.033, 14.878], [1.987, 9.112, 14.925], [5.949, 6.09, 14.99], [4.072, 3.074, 14.974], [0.054, 6.191, 14.997], [7.872, 9.069, 14.992], [4.02, 1.572, 16.361], [4.01, 7.586, 16.382], [0.02, 10.646, 16.391], [0.038, 4.581, 16.4], [1.905, 1.549, 16.313], [5.907, 10.591, 16.322], [2.138, 10.635, 16.329], [6.142, 1.578, 16.34], [5.922, 4.518, 16.389], [2.164, 4.584, 16.42], [6.116, 7.634, 16.453], [1.909, 7.588, 16.476], [1.899, 6.072, 17.924], [5.894, 3.052, 17.913], [1.909, 0.114, 17.862], [5.917, 9.152, 17.91], [3.986, 6.077, 17.902], [7.969, 3.055, 17.845], [3.987, 0.048, 17.845], [8.006, 9.07, 17.87], [7.828, 6.105, 17.884], [3.826, 3.105, 17.854], [7.835, 0.138, 17.824], [3.846, 9.138, 17.841], [4.137, 4.58, 19.364], [0.124, 1.614, 19.377], [4.141, 10.62, 19.358], [0.096, 7.611, 19.403], [2.159, 7.615, 19.383], [6.198, 4.591, 19.394], [2.177, 1.59, 19.387], [6.21, 10.638, 19.383], [6.041, 7.617, 19.384], [2.063, 4.58, 19.391], [6.073, 1.59, 19.391], [2.064, 10.628, 19.361], [1.914, 9.144, 20.849], [5.944, 6.111, 20.871], [1.917, 3.11, 20.895], [5.926, 0.113, 20.898], [4.002, 9.192, 20.868], [8.047, 6.163, 20.961], [4.003, 3.176, 20.931], [8.024, 0.183, 20.949], [7.838, 9.1, 20.948], [3.85, 6.064, 20.88], [7.841, 3.069, 20.956], [3.838, 0.086, 20.915]]}, "structure_relaxed_in_r2scan": {"lattice_angstrom": [[8.004, 0.0, 0.0], [0.0, 12.006, 0.0], [0.053, -2.349, 37.898]], "species": ["Mo", "Mo", "Mo", "Mo", "Mo", "Mo", "Mo", "Mo", "N", "N", "N", "N", "Mo", "Mo", "Mo", "Mo", "Mo", "N", "Mo", "N", "N", "N", "Mo", "Mo", "Mo", "Mo", "Mo", "Mo", "N", "Mo", "Mo", "Mo", "Mo", "N", "N", "P", "P", "P", "P", "N", "In", "In", "In", "In", "In", "In", "P", "P", "P", "P", "P", "P", "Ga", "Ga", "Ga", "Ga", "Ga", "Ga", "P", "P", "P", "P", "P", "P", "In", "In", "In", "In", "In", "In", "P", "P", "P", "P", "P", "P", "Ga", "Ga", "Ga", "Ga", "Ga", "Ga", "P", "P", "P", "P", "P", "P", "In", "In", "In", "In", "In", "In", "P", "P", "P", "P", "P", "P", "Ga", "Ga", "Ga", "Ga", "Ga", "Ga", "P", "P", "P", "P", "P", "P", "In", "In", "In", "In", "In", "In", "P", "P", "P", "P", "P", "P", "Ga", "Ga", "Ga", "Ga", "Ga", "Ga", "P", "P", "P", "P", "P", "P", "Mo", "N", "P", "Mo", "Mo", "N", "N", "Mo", "Mo", "N", "Mo", "Mo", "Mo", "Mo", "N", "Mo", "Mo", "Mo", "N", "Mo", "Mo", "N", "N", "Mo", "Mo", "Mo", "N", "N", "N", "N", "Mo", "Mo", "Mo", "Mo", "Mo", "Mo", "Mo", "Mo", "N", "N", "N", "N", "Mo", "Mo", "Mo", "Mo", "Mo", "Mo", "Mo", "Mo", "N", "N", "N", "N", "Mo", "Mo", "Mo", "Mo", "Mo", "Mo", "Mo", "Mo", "N", "N", "N", "N", "Mo", "Mo", "Mo", "Mo", "Mo", "Mo", "Mo", "Mo"], "cartesian_positions_angstrom": [[1.84, 9.96, -15.515], [6.106, 9.963, -15.513], [6.124, 3.941, -15.484], [1.872, 3.944, -15.486], [5.898, 0.942, -15.495], [5.825, 6.956, -15.453], [2.152, 0.933, -15.456], [2.038, 6.934, -15.475], [3.965, 9.893, -15.544], [3.999, 3.95, -15.522], [8.029, 0.968, -15.478], [7.932, 6.935, -15.489], [3.934, 11.437, -14.169], [4.119, 8.435, -14.028], [4.13, 2.462, -14.02], [3.876, 5.41, -13.971], [7.897, 8.55, -14.015], [6.006, 5.474, -13.94], [0.13, 11.35, -14.01], [2.044, 8.522, -13.984], [6.002, 11.47, -13.987], [1.987, 2.414, -13.93], [7.88, 2.53, -13.918], [0.111, 5.364, -13.924], [5.911, 6.956, -12.59], [2.028, 9.968, -12.515], [2.194, 0.946, -12.564], [2.369, 6.936, -12.613], [4.01, 3.916, -12.447], [5.613, 0.956, -12.538], [2.023, 3.97, -12.475], [5.992, 3.926, -12.479], [5.797, 9.954, -12.516], [7.936, 9.977, -12.535], [8.014, 3.957, -12.357], [7.939, 0.836, -11.947], [0.114, 7.077, -11.941], [3.905, 11.236, -11.666], [4.143, 8.216, -11.511], [3.881, 0.821, -11.217], [5.986, 5.609, -10.035], [2.044, 5.606, -10.003], [2.086, 2.432, -9.997], [6.007, 2.44, -9.962], [1.929, 9.955, -9.778], [5.976, 9.999, -9.781], [0.006, 5.918, -8.428], [0.038, 2.03, -8.421], [4.021, 5.98, -8.39], [4.028, 2.077, -8.348], [-0.043, 9.972, -8.233], [3.96, 10.022, -8.234], [-0.011, 0.069, -7.038], [0.02, 3.98, -7.038], [-0.009, 7.888, -7.037], [3.988, 12.079, -7.024], [4.019, 4.026, -7.002], [3.997, 7.96, -7.028], [5.996, 0.016, -5.72], [6.028, 4.005, -5.705], [5.999, 7.984, -5.719], [1.986, 12.021, -5.719], [2.009, 4.006, -5.703], [1.992, 7.984, -5.722], [6.003, 10.005, -4.164], [6.003, 2.001, -4.164], [6.003, 6.003, -4.164], [2.001, 10.005, -4.164], [2.001, 2.001, -4.164], [2.001, 6.003, -4.164], [8.004, 10.005, -2.616], [0.0, 2.001, -2.616], [0.0, 6.003, -2.616], [4.002, 10.005, -2.616], [4.002, 2.001, -2.616], [4.002, 6.003, -2.616], [0.0, 0.0, -1.308], [0.0, 4.002, -1.308], [0.0, 8.004, -1.308], [4.002, 12.006, -1.308], [4.002, 4.002, -1.308], [4.002, 8.004, -1.308], [6.003, 0.0, 0.0], [6.003, 4.002, 0.0], [6.003, 8.004, 0.0], [2.001, 12.006, 0.0], [2.001, 4.002, 0.0], [2.001, 8.004, 0.0], [6.003, 10.005, 1.549], [6.003, 2.001, 1.549], [6.003, 6.003, 1.549], [2.001, 10.005, 1.549], [2.001, 2.001, 1.549], [2.001, 6.003, 1.549], [8.004, 10.005, 3.098], [0.0, 2.001, 3.098], [0.0, 6.003, 3.098], [4.002, 10.005, 3.098], [4.002, 2.001, 3.098], [4.002, 6.003, 3.098], [0.0, 0.0, 4.406], [0.0, 4.002, 4.406], [0.0, 8.004, 4.406], [4.002, 12.006, 4.406], [4.002, 4.002, 4.406], [4.002, 8.004, 4.406], [6.008, 0.0, 5.654], [6.0, 4.069, 5.744], [6.003, 7.932, 5.757], [1.996, 12.008, 5.656], [2.004, 4.069, 5.746], [2.002, 7.936, 5.76], [6.003, 1.998, 7.169], [6.057, 10.01, 7.17], [1.988, 1.999, 7.173], [1.952, 10.015, 7.176], [1.992, 5.994, 7.461], [6.018, 5.992, 7.461], [4.007, 10.2, 8.624], [3.997, 1.959, 8.675], [7.994, 1.907, 8.68], [8.004, 10.023, 8.763], [0.004, 5.952, 9.102], [4.007, 6.012, 9.122], [4.01, 8.372, 9.975], [7.968, -0.005, 10.092], [4.006, 0.075, 10.107], [4.0, 3.747, 10.195], [0.005, 3.717, 10.178], [0.002, 8.14, 10.224], [1.983, 0.037, 11.391], [5.985, 3.328, 11.444], [2.017, 3.324, 11.442], [5.989, 0.058, 11.433], [5.965, 8.65, 11.452], [2.068, 8.635, 11.454], [4.003, 6.913, 12.161], [3.986, 5.15, 12.883], [7.997, 4.832, 12.985], [1.954, 1.569, 13.323], [2.135, 10.59, 13.353], [8.006, 1.597, 13.327], [4.023, 10.565, 13.273], [6.039, 1.688, 13.333], [5.926, 10.517, 13.364], [7.979, 7.613, 13.505], [2.198, 4.591, 13.522], [5.774, 4.593, 13.528], [1.937, 7.618, 13.587], [6.03, 7.661, 13.61], [6.07, 0.04, 14.84], [4.188, 9.146, 14.942], [3.908, 6.087, 14.88], [0.161, 0.169, 14.913], [1.995, 3.088, 14.878], [3.955, 0.05, 14.872], [7.896, 3.059, 14.88], [2.103, 9.095, 14.916], [5.995, 6.109, 15.007], [4.142, 3.041, 14.948], [0.125, 6.162, 15.021], [7.977, 9.053, 15.021], [4.036, 1.578, 16.364], [4.044, 7.599, 16.409], [0.005, 10.635, 16.421], [0.037, 4.574, 16.454], [1.924, 1.605, 16.352], [5.906, 10.589, 16.357], [2.114, 10.612, 16.386], [6.164, 1.572, 16.372], [5.908, 4.567, 16.428], [2.156, 4.594, 16.431], [6.162, 7.629, 16.464], [1.929, 7.595, 16.485], [2.047, 6.081, 17.922], [6.08, 3.054, 17.902], [2.082, 0.105, 17.877], [6.072, 9.136, 17.934], [4.149, 6.078, 17.897], [8.167, 3.05, 17.86], [4.169, 0.072, 17.871], [8.17, 9.078, 17.897], [7.948, 6.12, 17.895], [3.983, 3.091, 17.901], [7.992, 0.148, 17.849], [3.964, 9.126, 17.88], [3.995, 4.576, 19.378], [0.004, 1.585, 19.417], [4.006, 10.609, 19.387], [0.034, 7.614, 19.428], [2.134, 7.607, 19.401], [6.093, 4.597, 19.411], [2.099, 1.584, 19.407], [6.104, 10.61, 19.437], [5.941, 7.605, 19.41], [1.91, 4.576, 19.424], [5.922, 1.596, 19.417], [1.929, 10.592, 19.397], [2.009, 9.118, 20.913], [6.104, 6.087, 20.921], [2.084, 3.082, 20.945], [6.091, 0.121, 20.942], [4.121, 9.114, 20.876], [8.193, 6.108, 20.962], [4.169, 3.104, 20.922], [8.192, 0.134, 20.984], [7.908, 9.084, 20.975], [3.995, 6.071, 20.885], [7.989, 3.073, 20.972], [3.98, 0.079, 20.918]]}}], "notes_on_the_results": {"notes": ["in cells 1, 2 and 3 the two interfaces together are rich in the semiconductor's anions, as the search could choose among a face's endings and add atoms; a real contact with fewer to draw on could have another barrier", "the relaxation of cell 2 stopped before it had settled, so those values aren't a fully relaxed interface's", "the search could add or remove atoms at the chemical potentials given, as if from a reservoir, and the interface energy includes what that gained; had the two crystals been their only source, with pure elements left over or the alloy's proportions shifted, the same cells would give 1.33 J/m², or less if those elements reacted in turn", "the learned potential has this contact's own cell up to 4% from r²SCAN's, so its choice of cells, and the strain energy that the interface energy rests on, are less sure", "along (001) this ordered alloy is a stack of pure planes, and the search tried only three of each face's four endings, so which parent compound's layer meets the contact, and a surplus of up to a plane, may come from that limit or from only a slight preference"]}, "run_times": ["structure search with the learned potential PET-MAD, 8 runs (140 to 218 atoms): 634 to 1,185 s each on 16 vCPUs (AMD EPYC, Intel Xeon).", "r²SCAN relaxation in our DFT code, 3 runs (206 to 218 atoms): 765 to 1,904 s each on 16 vCPUs (AMD EPYC).", "r²SCAN single point in our DFT code (218 atoms): 574 s on 60 vCPUs (AMD EPYC).", "r²SCAN single point in our DFT code (206 atoms): 173 s on 16 vCPUs (AMD EPYC).", "r²SCAN single point in our DFT code (210 atoms): 214 s on 60 vCPUs (AMD EPYC)."]}